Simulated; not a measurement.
{"formula": "MgCd3Se4", "space_group": "P-43m", "property": "doping limits", "method": {"name": "r²SCAN+rVV10 supercells of the charged native defects, at one k-point, corrected for their size, and set against HSE06's band edges", "program": "VASP 6.6.1, with our DFT code for the band edges and the permittivity, and pydefect 0.10.1 for the correction", "known_error": "Where two crystals' limits differed by 0.75 eV or more, the one with the lower value had reached the higher measured carrier density in 26 of 26 p-type pairs, mostly against three oxides, and 36 of 47 n-type ones, and in wide gaps the limits can be too hopeful by 0.7 eV or more."}, "notes": ["The limits are from vacancies of Mg, Cd and Se; interstitial Mg, Cd and Se; the antisites Se on Mg, Se on Cd, Mg on Se and Cd on Se. Net charges are in brackets, with any spin. With its electrons paired, each is taken at its usual charges, or, if it has none, at growing charges of both signs, up to one that is too great for it, and beyond 4 only as far as its ions' full charges lead. Unpaired electrons are tried where one of those states has a level for them. A listed state needn't be the defect's stable one anywhere in the gap, and at a high charge may include carriers that the host traps beside it. The supercell has 48 atoms, and its images lie 10.5 Å apart. There, at one mean-value k-point, away from Γ, VASP relaxed 57 defect structures with PBEsol, and then, with r²SCAN+rVV10, each defect's best at each charge that it held. A relaxation stops, often at its first step in the second functional, once it is predicted to gain under 4 meV more in the first or 8 meV in the second, and that gain is counted. One that runs out of steps may have up to 50 meV left. The size correction (after Kumagai and Oba) uses a static permittivity of 8.8.", "A limit is the Fermi level at which the first of these native defects costs nothing, and says nothing of whether a dopant dissolves or is shallow.", "The remaining notes are on the crystal's structure and ground state.", "The gap in r²SCAN+rVV10 is typically 20 to 30% too narrow, by our tests."], "structure": {"cell": {"a": 6.057}, "sites": [["Mg", "1a", 0, 0, 0], ["Cd", "3c", 0, 0.5, 0.5], ["Se", "4e", 0.2446, 0.2446, 0.2446]], "relaxed_in": "r²SCAN+rVV10", "starting_structure": "a calculated one from the Open Quantum Materials Database"}, "values": {"host_band_gap_eV": 2.04, "p_type_limit_above_valence_band_eV": 0.05, "n_type_limit_below_conduction_band_eV": -0.66, "growth_for_these_limits": "the best for each doping"}, "ground_state": {"method": "r²SCAN+rVV10", "program": "our DFT code", "energy_above_hull_meV_per_atom": 8, "magnetic_order": "none"}, "notes_on_the_results": {"notes": ["Aligned by the mean electrostatic potential, HSE06's valence-band top lies 0.28 eV below r²SCAN+rVV10's, and its conduction-band bottom 0.21 eV above r²SCAN+rVV10's, whose gap is 1.54 eV with the supercell's settings. The chemical potentials are bounded by the crystal's competing phases, calculated in our DFT code with r²SCAN+rVV10 at 0 K. Any lower form of its own formula is ignored. These energies put the crystal 8 meV per atom above its competing phases of other formulas, which is within the functional's error, so it is taken as level with them, which narrows the chemical potentials' range or fixes them.", "p-type limit: 0.05 eV, counted from the valence-band top into the gap. With the Fermi level there, interstitial Mg (2+) costs nothing. By HSE06's edges that is too near the edge to tell whether p-type doping is hindered. This is with chemical potentials, counted from the elements at 0 K, of −2.88 eV for Mg, −1.39 eV for Cd and −0.07 eV for Se, in equilibrium with solid CdSe from the Materials Project, solid MgSe from the Materials Project and solid MgSe₂ from the Materials Project.", "In that growth, with the Fermi level at the valence-band top, the formation energies, in the order in which the donors would pin it, are −0.11 eV for interstitial Mg (2+), 0.11 eV for interstitial Cd (2+), 0.69 eV for Se on Mg (2+), 0.79 eV for Se on Cd (2+), 0.90 eV for the Se vacancy (2+), 2.51 eV for Mg on Se (4+), 2.74 eV for Cd on Se (4+), 2.60 eV for Cd on Se (3+, spin 1/2), 0.99 eV for Se on Mg (+, spin 1/2), 3.03 eV for Mg on Se (3+, spin 1/2), 1.06 eV for Se on Cd (+, spin 1/2), 2.53 eV for Cd on Se (2+), 3.23 eV for Mg on Se (2+), 2.12 eV for interstitial Cd (+, spin 1/2), 2.53 eV for the Se vacancy (+, spin 1/2), 2.61 eV for interstitial Mg (+, spin 1/2), 4.00 eV for Cd on Se (+, spin 1/2) and 4.75 eV for Mg on Se (+, spin 1/2). Where a defect costs more at a greater charge, by these energies it never takes that charge with the Fermi level in the gap. Interstitial Mg (2+) has 4 Se at 2.56 Å.", "n-type limit: −0.66 eV, counted from the conduction-band bottom into the gap, and so inside the band. Only with the Fermi level there would the Mg vacancy (2−) cost nothing. This is with chemical potentials, counted from the elements at 0 K, of −1.49 eV for Mg, 0.00 eV for Cd and −1.45 eV for Se, in equilibrium with elemental Cd, solid CdSe from the Materials Project and solid MgSe from the Materials Project.", "In that growth, with the Fermi level at the conduction-band bottom, the formation energies, in the order in which the acceptors would pin it, are 1.33 eV for the Mg vacancy (2−), 1.48 eV for the Cd vacancy (2−), 2.64 eV for the Se vacancy (2−), 7.10 eV for Cd on Se (4−), 5.63 eV for Cd on Se (3−, spin 1/2), 3.86 eV for interstitial Se (2−), 3.93 eV for Cd on Se (2−), 4.02 eV for Se on Mg (2−), 2.12 eV for the Se vacancy (−, spin 1/2), 6.50 eV for Mg on Se (3−, spin 1/2), 2.47 eV for the Mg vacancy (−, spin 1/2), 4.97 eV for Mg on Se (2−), 2.63 eV for the Cd vacancy (−, spin 1/2), 3.21 eV for Cd on Se (−, spin 1/2), 3.73 eV for interstitial Se (−, spin 1/2), 4.20 eV for Mg on Se (−, spin 1/2) and 4.25 eV for Se on Mg (−, spin 1/2). Where a defect costs more at a greater charge, by these energies it never takes that charge with the Fermi level in the gap. For Se on Mg (4−) there is only a rough estimate from PBEsol, by which it would pin the Fermi level later. Around the Mg vacancy (2−), its 4 nearest Se (at first 2.57 Å away) move about 0.25 Å inwards.", "Se on Mg (4+), Se on Mg (3+), Se on Cd (4+) and Se on Cd (3+) are left out, since each doesn't hold that charge here, and takes electrons from the valence band or from distant atoms. Mg on Se (4−) is left out, since it doesn't hold that charge here, and gives electrons to the conduction band or to distant atoms. Whether a defect holds a charge was tested only in PBEsol or r²SCAN, so a state that is left out might be held with the Fermi level between r²SCAN's band edge and HSE06's. Both limits lie beyond r²SCAN's own band edges, so such a state could pin the Fermi level sooner. A hole or an electron in a wide orbital that is made of a band's own states is taken to move with that band's edge from r²SCAN to HSE06. The formation energies above include that change, which is 0.21 eV for interstitial Mg (+, spin 1/2) and 0.21 eV for Cd on Se (3−, spin 1/2)."]}, "run_times": {"this_property": ["Our DFT code, r²SCAN single point, 2 runs (8 atoms): 5 s (54 k-points) and 8 s (256 k-points) on 4 vCPUs.", "Our DFT code, r²SCAN single point with band energies, 3 runs (8 atoms): from 3 s (54 k-points, bands at 2 k-points) to 10 s (5×5×5 k-mesh, bands at 4 k-points) on 4 vCPUs, summing to 23 s.", "Our DFT code, HSE06 single point (8 atoms, 54 k-points): 14 s on 16 vCPUs (AMD EPYC).", "Our DFT code, r²SCAN DFPT Γ-point phonons, permittivity and Born charges with their ground state (8 atoms, 5×5×5 k-mesh, further k-points of its own for the field's response): 40 s on 16 vCPUs (AMD EPYC).", "pydefect, finite-size charge corrections, 92 runs: 1 to 4 s each on 4 vCPUs, summing to 4.1 min.", "Its runs, timed or not, include those on the perfect crystal, and any on an element, but not those behind its hull of competing phases."]}}